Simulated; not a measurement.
{"formula": "Ti4GaSi", "space_group": "P4/mcc", "property": "optical response and colour of a metal", "method": {"name": "r²SCAN", "program": "dft", "known_error": "In our tests on 21 metals, its reflectance near 633 nm missed the measured one by 4 percentage points in the median, but by 19 to 28 in copper, TiN and AuAl₂, and in an earlier test by 38 in VN."}, "notes": ["The spectrum is that of independent particles, without local fields or spin–orbit coupling. The free electrons' damping isn't calculated, but taken as 0.1 eV. The transitions between bands are smeared by 0.1 eV, and their lifetimes, which would smooth peaks and dips, are left out.", "A reflectance is a flat surface's at normal incidence, and the colour is that of its mirror reflection in daylight. They and ε are means over polarisations. The film is free-standing and has that mean ε, and the sunlight is AM1.5G. The sphere is far smaller than the wavelength, and a value for a range is a mean over photon energy.", "The lowest plasmon is taken as the first energy at which ε₁ rises through zero with an ε₂ under 2, or under 5 if that zero is sharp. The strongest peak of energy loss can lie far higher. Over 8 eV ε₁ often grazes zero, so the plasmon can be many eV wide, and another zero could have counted. Its energy hasn't been tested against measurement."], "values": {"unscreened_plasma_energy_of_free_electrons_eV": 3.06, "least_unscreened_plasma_energy_over_polarisations_eV": 2.63, "polarisation_of_plasmon_and_onset": "along c", "lowest_plasmon_eV": 17.45, "interband_onset_eV": null, "reflectance_percent": {"450 nm": 51, "550 nm": 53, "633 nm": 54, "650 nm": 53}, "permittivity_at_633_nm": {"ε1": 1.3, "ε2": 22}, "interband_ε2": {"0.5 eV": 55, "0.75 eV": 42, "1 eV": 30, "1.25 eV": 25, "1.5 eV": 22, "2 eV": 21, "3 eV": 12, "5 eV": 10}, "colour_CIELAB": {"L*": 78, "a*": 1, "b*": 4, "C*": 4}, "sunlight_absorbed_by_an_opaque_piece_percent": 44, "daylight_through_a_10_nm_film_percent": 24, "width_of_hyperbolic_range_eV": 0.0, "absorption_of_a_small_sphere_in_water_um2_per_um3": {"400 to 700 nm": 16, "700 to 1350 nm": 5.4}, "mean_interband_ε2_from_800_to_2500_nm": 33}, "structure": {"cell": {"a": 6.207, "c": 4.962}, "sites": [["Ti", "8m", 0.1557, 0.3527, 0], ["Ga", "2a", 0, 0, 0.25], ["Si", "2c", 0.5, 0.5, 0.25]], "relaxed_in": "r²SCAN", "starting_structure": "a calculated one from the Alexandria database"}, "ground_state": {"method": "r²SCAN", "program": "dft", "energy_above_hull_meV_per_atom": 49, "magnetic_order": "none"}, "notes_on_the_results": {"notes": ["The free electrons' plasma energy is 3.06 eV (2.6 across c and 3.8 along c). The plasmon is given for light polarised along c, where the crystal conducts best. That polarisation's ε₁ first rises through zero at 2.50 eV, but with an ε₂ of 11 that is too damped to count as a plasmon. The lowest zero that is sharp, or has little loss, is the plasmon at 17.45 eV.", "Up to 8 eV, the mean ε₂ of the transitions between bands has local peaks of 10 at 5.1 eV and 11 at 6.5 eV. For light polarised along c, the ε₂ of the transitions between bands is already over 1 at 0.3 eV, the lowest energy that is looked at, so no onset is given. A clear window, in which it stays under 1 just above the plasmon, is looked for only where the plasmon lies under 5 eV.", "At 633 nm, by axis, ε is 2.5 + 23i across c and −0.98 + 18i along c.", "Between 0.5 and 5 eV, a small sphere of it in water absorbs with its most prominent peak at 4.60 eV, where its cross-section for each volume is 56 μm² per μm³ and ε is −2.4 + 6.2i for the polarisation that absorbs most. The sphere's plasmon needs ε₁ near −3.5 and a small ε₂.", "From 0.62 eV to 2.25 eV, ε₁ is negative for one polarisation and positive for another, and that is the widest of several such stretches. But to count as hyperbolic it has to be larger in size than ε₂ in both, and no such range is 0.05 eV wide. Within that stretch it comes nearest at 1.48 eV, where ε is 7.2 + 24i across c and −7.0 + 18i along c."]}, "run_times": {"this_property": ["r²SCAN single point with independent-particle optics (12 atoms, 300 k-points, 150-point k-mesh for the optics, 164 bands, k·p interpolation between the k-points): 71 s on 4 vCPUs (AMD EPYC)."]}}